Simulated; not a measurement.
{"formula": "YGa2Ge2", "space_group": "P-3m1", "property": "plasma frequency and Fermi velocity", "method": {"name": "r²SCAN", "program": "The DFT code and BoltzTraP2 26.3.1", "known_error": "In our tests on 28 metals, its plasma frequencies missed the measured ones by 13% in the median and were mostly too high, most of all in the magnets Fe and FeSn, at 1.7 and 2.6 times the measured."}, "notes": ["BoltzTraP2 interpolated the bands from 572 irreducible k-points. The sums over the Fermi surface are at 300 K, without spin–orbit coupling. The plasma frequency is Drude's, unscreened. All electrons are taken to have one mean free path λ, which isn't calculated. Correlations that make electrons heavier are left out."], "structure": {"cell": {"a": 4.336, "c": 6.464}, "sites": [["Y", "1a", 0, 0, 0], ["Ga", "2d", "1/3", "2/3", 0.3434], ["Ge", "2d", "1/3", "2/3", 0.7361]], "relaxed_in": "r²SCAN", "starting_structure": "a calculated one from the Alexandria database"}, "values": {"plasma_frequency_eV": 4.83, "rms_fermi_velocity_1e5_m_per_s": 8.67, "resistivity_times_mean_free_path_1e-16_ohm_m2": 19.5, "lowest_plasma_frequency_eV": 3.02, "highest_plasma_frequency_eV": 5.51, "resistivity_times_mean_free_path_along_best_axis_1e-16_ohm_m2": 15.4, "resistivity_times_mean_free_path_along_worst_axis_1e-16_ohm_m2": 41.6}, "ground_state": {"method": "r²SCAN", "program": "dft", "energy_above_hull_meV_per_atom": 52, "magnetic_order": "none"}, "notes_on_the_results": {"notes": ["The plasma frequency is 5.51 eV in the ab plane and 3.02 along c, with a root mean square of 4.83. On their own k-mesh, these sums have 0.25 states per eV and atom at the Fermi level.", "The resistivity times λ is 15.4 × 10⁻¹⁶ Ω m² in the ab plane and 41.6 along c, with a harmonic mean of 19.5."]}, "run_times": {"this_property": ["r²SCAN single point with band energies, 4 runs (5 atoms, 450 k-points): from 9 s (bands at 82 k-points) to 20 s (bands at 320 k-points) on 4 vCPUs (AMD EPYC), summing to 61 s.", "r²SCAN single point with band energies (5 atoms, 450 k-points, bands at 572 k-points): 23 s on 16 vCPUs (Intel Xeon).", "BoltzTraP2, band interpolation and Boltzmann transport, 3 runs (5 atoms, 4 bands): from 12 s (82 irreducible k-points) to 19 s (572 irreducible k-points) on 4 vCPUs (AMD EPYC), summing to 43 s.", "Together these used 13 vCPU-minutes."]}}